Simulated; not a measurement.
{"formula": "BaLaAgO3", "space_group": "P2_1/m", "property": "lattice thermal conductivity", "of": {"temperature_K": 300}, "method": {"name": "the phonons' Boltzmann equation with three-phonon, four-phonon and isotope scattering, and wave-like tunnelling between branches, on forces from r²SCAN", "program": "The DFT code, phono3py 4.13 and FourPhonon 1.3, with our own scripts for the force constants", "known_error": "In our test of r²SCAN near 300 K on 44 crystals that are bonded in three dimensions, it lay typically 13% above single crystals' measured values and 50% above polycrystals', and one in ten was off by a factor of 2."}, "notes": ["The crystal is taken as perfectly ordered, and any mixing of its elements on one kind of site, as in a solid solution, would usually lower the conductivity, and greatly if their masses differ widely.", "The conductivity is a mean over directions, for the perfect lattice as it is at 0 K, whether or not that survives to this temperature.", "The force constants were fitted to the forces in 118 randomly displaced supercells, with Born charges found by perturbation theory with r²SCAN.", "The strongest bonds set the cubic forces' share, which says little of a loosely held atom.", "The carriers' medians are weighted by the heat that each mode carries, and that of the free path needn't be the product of the other two. These medians follow whichever modes still carry the heat, so more scattering can raise them.", "Branches are counted from the lowest at each wavevector.", "The phonons' mesh has 675 wavevectors, and a listed mode's share of the heat is that of all its equivalent wavevectors together. The modes nearest Γ also stand for the longer waves that the mesh misses, so their shares, and those of the lowest frequencies, depend on the mesh.", "Tunnelling between branches is in the conductivity, and is left out of the shares of the heat and of the medians.", "Wavevectors q are in the reciprocal axes of the conventional cell.", "The remaining notes are on the crystal's structure and ground state.", "r²SCAN puts Cu's and Ag's filled d levels too high, so such a compound's gap is typically 0.8 to 1.5 eV too narrow, and can close."], "structure": {"cell": {"a": 7, "b": 3.85, "c": 9.408, "beta": 104.71}, "sites": [["Ag", "2e", 0.2066, 0.25, 0.0036], ["Ba", "2e", 0.4658, 0.25, 0.6853], ["La", "2e", 0.0314, 0.25, 0.3339], ["O", "2e", 0.151, 0.25, 0.7802], ["O", "2e", 0.299, 0.25, 0.2274], ["O", "2e", 0.799, 0.25, 0.5005]], "relaxed_in": "r²SCAN", "starting_structure": "a calculated one from the Alexandria database"}, "values": {"conductivity_W_per_m_K": 2.2, "conductivity_by_axis_W_per_m_K": {"a": 1.9, "b": 2.4, "c": 2.2}, "isotopically_pure_conductivity_W_per_m_K": 2.2, "conductivity_in_100_nm_grains_W_per_m_K": 1.8, "conductivity_by_axis_within_one_100_nm_grain_W_per_m_K": {"a": 1.5, "b": 2.0, "c": 1.8}, "frequency_below_which_heat_is_carried_in_100_nm_grains_cm-1": {"50%": 58, "90%": 162}, "percent_of_heat_by_the_lowest_three_branches_in_100_nm_grains": 43, "lattice_thermal_diffusivity_mm2_per_s": 1.2, "isochoric_heat_capacity_MJ_per_m3_K": 1.79, "heat_carriers": {"median_free_path_nm": 12, "median_speed_km_per_s": 1.8, "median_lifetime_ps": 8.0, "percent_of_heat_capacity_that_carries_half_the_heat": 2.2}, "frequency_below_which_heat_is_carried_cm-1": {"50%": 44, "90%": 146}, "percent_of_heat_by_frequency_cm-1": {"0 to 50": 54, "50 to 100": 25, "100 to 150": 11, "150 to 200": 3, "200 to 250": 1, "250 to 300": 1, "over 300": 4}, "percent_of_heat_by_branch": {"1": 18, "2": 22, "3": 13, "4": 3, "5": 3, "6": 3, "7 to 36": 39}, "modes_that_carry_the_most_heat": [{"branch": 3, "at": "q = (1/9, 0, 0)", "equivalent_wavevectors": 2, "frequency_cm-1": 21, "speed_km_per_s": 3.8, "lifetime_ps": 30, "percent_of_heat": 1.7}, {"branch": 3, "at": "q = (1/9, 0, −1/5)", "equivalent_wavevectors": 2, "frequency_cm-1": 31, "speed_km_per_s": 3.7, "lifetime_ps": 22, "percent_of_heat": 1.6}, {"branch": 3, "at": "q = (0, 1/15, 0)", "equivalent_wavevectors": 2, "frequency_cm-1": 25, "speed_km_per_s": 4.0, "lifetime_ps": 21, "percent_of_heat": 1.4}, {"branch": 1, "at": "q = (1/9, 1/15, 0)", "equivalent_wavevectors": 4, "frequency_cm-1": 12, "speed_km_per_s": 1.7, "lifetime_ps": 63, "percent_of_heat": 1.4}, {"branch": 3, "at": "q = (0, 0, 1/5)", "equivalent_wavevectors": 2, "frequency_cm-1": 33, "speed_km_per_s": 4.2, "lifetime_ps": 15, "percent_of_heat": 1.4}, {"branch": 3, "at": "q = (0, 1/15, 1/5)", "equivalent_wavevectors": 4, "frequency_cm-1": 38, "speed_km_per_s": 3.8, "lifetime_ps": 11, "percent_of_heat": 1.4}, {"branch": 2, "at": "q = (0, 0, 1/5)", "equivalent_wavevectors": 2, "frequency_cm-1": 10, "speed_km_per_s": 1.4, "lifetime_ps": 120, "percent_of_heat": 1.2}, {"branch": 1, "at": "q = (0, 1/15, 0)", "equivalent_wavevectors": 2, "frequency_cm-1": 8, "speed_km_per_s": 1.6, "lifetime_ps": 110, "percent_of_heat": 1.2}], "heat_capacity_weighted_anharmonic_linewidth_percent_of_frequency": 3.6, "cubic_forces_at_classical_thermal_displacements_percent_of_harmonic": 20, "four_phonon_percent_of_heat_carrying_phonons_scattering": 12, "tunnelling_percent_of_conductivity": 10}, "ground_state": {"method": "r²SCAN", "program": "dft", "energy_above_hull_meV_per_atom": 47, "magnetic_order": "none"}, "notes_on_the_results": {"notes": ["The conductivity would be 14% higher without four-phonon scattering, and 1% lower in the relaxation-time approximation.", "Our own correction for the longest sound waves, which phono3py's mesh samples poorly, gives 9% of the conductivity.", "The grains' walls are taken to scatter every phonon. The conductivity in grains includes 0.23 W/(m K) of tunnelling, which was calculated again with the walls' scattering added to the modes' widths. The values by axis within one grain include tunnelling.", "Tunnelling isn't calculated again for the mean values without four-phonon scattering and with one isotope of each element, but is held at 0.23 W/(m K).", "By the fitted force constants, the lowest optical mode at Γ is 42 cm⁻¹, with 40% of its kinetic energy on Ba, 33% on Ag and 22% on La; and the lowest mode of the waves that double the cell, at q = (0, 0, 1/2), is 15 cm⁻¹, moving the atoms mostly along a, with 44% of its kinetic energy on Ba, 42% on La and 13% on O. Under 40 cm⁻¹ the fit can be off by tens of cm⁻¹, and can hide a weak instability. A mode can be low because its atoms are heavy, so these shares needn't show which atom is held most loosely.", "A separate calculation of its harmonic spectrum, by frozen waves, found no imaginary mode at its own wavevectors."]}, "run_times": {"this_property": ["Drawing of randomly displaced supercells: 2 s on 4 vCPUs (AMD EPYC).", "r²SCAN single point, 74 runs: from 9 s (48 atoms, 8 k-points) to 34 s (60 atoms, 4 k-points) on 16 vCPUs, summing to 16 min.", "r²SCAN single point, 48 runs: from 22 s to 31 s (both of those: 36 atoms, 2×2×2 k-mesh) on 4 vCPUs (AMD EPYC), summing to 21 min.", "r²SCAN DFPT permittivity and Born charges with their ground state (12 atoms, 36 k-points, further k-points of its own for the field's response): 15 s on 16 vCPUs (AMD EPYC).", "phono3py and FourPhonon, phonon Boltzmann transport with three-phonon scattering and randomly sampled four-phonon processes, after a fit of force constants to given forces (12 atoms, 675 three-phonon q-points): 3.4 min on 16 vCPUs (Intel Xeon).", "Together these used 6.6 vCPU-hours."]}}